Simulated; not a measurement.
{"formula": "Lu2Ge2O7", "space_group": "P-1", "property": "point defect", "of": {"defect": "Co on Lu's site", "site": ["Lu", "2i", 0.2313, 0.4462, 0.2434]}, "method": {"name": "r²SCAN supercell at one k-point, searched from several starting structures in PBEsol, relaxed in VASP, given its energies by single points in our DFT code, corrected for its size, and set against HSE06's band edges", "program": "VASP 6.6.1 for the supercells' structures, with our DFT code for their energies, our DFT code for the band edges and the permittivity, and pydefect 0.10.1 for the correction", "known_error": "Twenty-nine levels of Ti to Cu, nearly all in tetrahedral semiconductors, were 0.2 eV from measured ones on average, but both in gaps of over 3.5 eV were 0.8 too high; formation energies were 0.5 eV off for Schottky and Frenkel pairs, nearly all in halides, and a like calculation of neutral oxygen vacancies was 0.8 eV off. All those tests but the oxygen vacancies' had VASP's energies for the supercells, and not our DFT code's. The cells weren't relaxed again in our DFT code, which would usually change the energies only slightly. A capture's relaxation and emission peak are more sensitive to that."}, "notes": ["The remaining notes are on the crystal's structure and ground state.", "The gap in r²SCAN is typically 20 to 30% too narrow, by our tests."], "values": {"host_band_gap_eV": 5.3, "stable_charges": [1, 0, -1, -2], "further_charges_may_be_stable": true, "transition_levels": [{"charges": "+1/0", "above_valence_band_eV": 0.55, "below_conduction_band_eV": 4.75}, {"charges": "0/-1", "above_valence_band_eV": 2.24, "below_conduction_band_eV": 3.06}, {"charges": "-1/-2", "above_valence_band_eV": 5.18, "below_conduction_band_eV": 0.12}], "formation_energy_with_fermi_level_at_valence_band_top_eV": {"+2": 0.81, "+1": 0.75, "0": 1.3, "-1": 3.54, "-2": 8.73}, "formation_energy_with_fermi_level_in_mid_gap_eV": 0.89, "growth_for_these_energies": {"favours_the_defect": "most", "chemical_potentials_from_elements_at_0_K_eV": {"Co": -1.72, "Lu": -8.27}, "in_equilibrium_with": ["the phases into which the crystal would decompose, in its place", "O₂ gas at 1000 K and 1 bar", "solid GeO₂ from the Materials Project", "solid Lu₆Ge₄O₁₇ from the Materials Project", "solid Co₃O₄ from the Materials Project"]}, "unpaired_electrons": {"+1": 3, "0": 4, "-1": 3, "-2": 2}, "capture_of_a_carrier": {"charge_before": 0, "captures": "electron", "zero_phonon_line_eV": 3.06, "relaxation_energy_eV": 0.95, "mean_phonon_energy_meV": 73, "huang_rhys_factor": 13.0, "classical_barrier_to_nonradiative_capture_eV": 1.18, "emission_peak_if_radiative_eV": 2.11, "emission_width_at_300_K_eV": 0.66}}, "structure": {"cell": {"a": 6.583, "b": 6.795, "c": 6.824, "alpha": 83.87, "beta": 63.16, "gamma": 82.19}, "sites": [["Lu", "2i", 0.2313, 0.4462, 0.2434], ["Lu", "2i", 0.2447, 0.8444, 0.8366], ["Ge", "2i", 0.2302, 0.9387, 0.3514], ["Ge", "2i", 0.298, 0.3336, 0.7299], ["O", "2i", 0.0385, 0.9008, 0.6403], ["O", "2i", 0.1369, 0.1613, 0.9271], ["O", "2i", 0.1435, 0.4632, 0.5959], ["O", "2i", 0.2555, 0.7657, 0.1692], ["O", "2i", 0.3516, 0.5114, 0.87], ["O", "2i", 0.3921, 0.1442, 0.2453], ["O", "2i", 0.4481, 0.7937, 0.4518]], "relaxed_in": "r²SCAN", "starting_structure": "a calculated one from the Open Quantum Materials Database"}, "ground_state": {"method": "r²SCAN", "program": "our DFT code", "energy_above_hull_meV_per_atom": 46, "magnetic_order": "none"}, "notes_on_the_results": {"notes": ["Charges from +2 to −2 were calculated, in a supercell of 88 atoms whose images lie 9.9 Å apart. There, at one mean-value k-point, away from Γ, VASP relaxed 30 defect structures with PBEsol, and then, with r²SCAN, the best at each charge that the defect held. A relaxation stops, often at its first step in the second functional, once it is predicted to gain under 4 meV more in the first or 8 meV in the second, and that gain is counted. One that runs out of steps may have up to 50 meV left. The size correction (after Kumagai and Oba) uses a static permittivity of 11.0 to 14.9 by axis. Of two sites it is on the one that is lowest at a charge of 0, by 0.13 eV in PBEsol. Its other charges were started only there, and on another site its levels may differ.", "Aligned by the mean electrostatic potential, HSE06's valence-band top lies 0.82 eV below r²SCAN's, and its conduction-band bottom 0.33 eV above r²SCAN's, whose gap is 4.15 eV with the supercell's settings. Unless it is said below, a deep level stays put while those edges move, so its depth changes by that edge's shift.", "The formation energies and levels are from single points in our DFT code with r²SCAN, at the same k-point, on the structures that VASP relaxed: the perfect cell's and the defect's at charges of +2, +1, 0, −1 and −2. The elements' energies are our DFT code's too, as the chemical potentials are. The structures, the spins, the orbitals that decide which states count and the relaxation that follows a capture are VASP's. So are r²SCAN's own gap and band edges above, and the energy by which the perfect crystal traps a carrier, which therefore compares only roughly with the energies here.", "At a charge of 0, with four unpaired electrons and 78% of the atoms' spin on one Co, it has 4 O at 1.87 to 2.01 Å, where Lu had 6 O at 2.18 to 2.54 Å (of which 2 O are now 2.54 to 2.91 Å away), and lies 0.3 Å off the site. At a charge of −1, with three unpaired electrons and 92% of the atoms' spin on one Co, it has 4 O at 1.98 to 2.08 Å, where Lu had 6 O at 2.18 to 2.54 Å (of which 2 O are now 2.70 to 2.91 Å away), and lies 0.3 Å off the site. At a charge of +1, with three unpaired electrons and 77% of the atoms' spin on one Co, it has 5 O at 1.80 to 2.11 Å, where Lu had 6 O at 2.18 to 2.54 Å (of which 1 O is now 2.91 Å away). At a charge of −2, with two unpaired electrons and 96% of the atoms' spin on one Co, it has 4 O at 2.06 to 2.33 Å, where Lu had 6 O at 2.18 to 2.54 Å (of which 2 O are now 3.34 to 3.42 Å away), and lies 0.4 Å off the site, and one O atom has moved 0.9 Å away from the defect's site.", "These energies put the crystal 5 meV per atom above its competing phases of other formulas, which is within the functional's error, so it is taken as level with them, which narrows the chemical potentials' range or fixes them.", "At a charge of 0 the defect can capture an electron from the conduction-band bottom, which frees 3.06 eV. The atoms then move, by 2.2 amu^½ Å in mass-weighted distance, and give 0.95 eV to phonons, so the emission peaks at 2.11 eV. Of that relaxation, 0.36 eV is the correction for the cell's size, mostly for the ions' polarisation beyond it. The motion and its forces are only those within the cell. By the forces that set off that motion, the phonons' mean energy is 73 meV, and so the Huang–Rhys factor is 13. That makes the band 0.62 eV wide at half its height in the cold, and 0.66 eV at 300 K. The two states' parabolas cross 1.2 eV up, which is the classical barrier to capture without light. Any error in HSE06's gap passes into these energies. Stiff modes rule the phonons' mean energy, so the Huang–Rhys factor is a lower bound. This isn't the light of a transition within Co's own d or f shells, which wasn't calculated. In our tests in GaN, this method's emission peaks were 0.15 to 0.9 eV too low.", "At a charge of −2 at least one starting structure didn't settle, or rearranged the whole cell, and is left out. Where Co has a partly filled d or f shell, its levels are less sure, since r²SCAN misplaces such a shell. At a charge of +2 a state with four unpaired electrons lay lowest in PBEsol, but had some of its charge in a band. So the one that was kept, with two unpaired electrons, may be an excited state, and that charge more stable than it seems. That near the conduction-band bottom, and at so high a charge, (−1/−2) may not lie in the gap at all, given the error of the correction for the cell's size.", "O₂ is taken as no richer than at 1000 K and 1 bar, and all else is at 0 K. With the Fermi level less than 1.76 eV below the conduction-band bottom its energy is below zero, so it would form until it had pushed the Fermi level back.", "At a charge of +2, where it isn't stable, the last carriers may be the band's own, which only so small a cell holds near the defect. The level (+1/0) lies inside r²SCAN's own valence band, and would leave the gap if it moved with that edge to HSE06's. The level (−1/−2) lies inside r²SCAN's own conduction band, and would leave the gap if it moved with that edge to HSE06's. By this method, the last hole at a charge of +1 is bound hardly more deeply, if at all, than one that traps itself in the perfect crystal, which gains 0.93 eV with its self-interaction avoided. So it may belong or pass to the host, and that charge may not be stable. An electron that might trap itself beside it wasn't sought. Only the nearest neighbours are listed, so longer bonds may be left out. HSE06 often makes so wide a gap too narrow, by a few tenths of an eV or, in the widest, by over 2 eV, so levels may lie further from one edge or both than is given, and one just inside the true gap may be missed. The edges' error also passes into the formation energies of charged states, and of those with a shallow or localised carrier.", "The remaining notes are on the crystal's structure and ground state.", "The crystal's relaxation began in space group P1 with 22 atoms in the primitive cell, and ended within 0.03 Å of the higher symmetry of space group P-1.", "The crystal lies 46 meV per atom above another structure of this formula, one built by analogy with a form of Ho₂Ge₂O₇, in space group Fd-3m.", "Another structure of this formula, a measured one (COD 1563634) in space group P4_12_12, lies 28 meV per atom below the crystal."]}, "run_times": {"this_property": ["Our DFT code, r²SCAN single point (22 atoms, 36 k-points): 20 s on 4 vCPUs (AMD EPYC).", "Our DFT code, r²SCAN single point (22 atoms, 180 k-points): 25 s on 16 vCPUs (AMD EPYC).", "Our DFT code, HSE06 single point with band energies (22 atoms, 3×3×3 k-mesh, bands at 1 k-point): 1.9 min on 16 vCPUs (AMD EPYC).", "Our DFT code, r²SCAN single point with band energies (22 atoms, 80 k-points, bands at 4 k-points): 16 s on 16 vCPUs (AMD EPYC).", "Our DFT code, r²SCAN DFPT Γ-point phonons, permittivity and Born charges with their ground state (22 atoms, 36 k-points, further k-points of its own for the field's response): 54 s on 16 vCPUs (AMD EPYC).", "pydefect, finite-size charge corrections, 32 runs: 1 to 3 s each on 4 vCPUs, summing to 61 s.", "Our DFT code, r²SCAN single point, 6 runs (88 atoms, 1 k-point): from 71 s to 3.1 min (spin-polarised, charged cell) on 4 vCPUs (Intel Xeon), summing to 11 min.", "Its runs, timed or not, include those on the perfect crystal, and any on an element, but not those behind its hull of competing phases."]}}